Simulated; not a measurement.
{"formula": "La3PdC", "space_group": "C2/m", "property": "relaxed structure and formation energy", "method": {"name": "r²SCAN", "program": "dft", "known_error": "On alloys and other crystals with few anions or none in our tests, it missed measured formation enthalpies by 0.05 eV per atom and volumes by 1.5% on average. Its competing phases and elements may have used any of our builds. Put on one zero, their energies agreed within 0.13 meV per atom in nine of ten, but about one magnetic run in fifty ended in another state."}, "notes": ["A learned potential took the relaxation's first steps, and DFT finished it. No distortion of lower symmetry was looked for, except any that an order of spins or orbitals brings, so the crystal may be unstable against one.", "The hull is built from a list of measured and predicted phases of these elements, in the same method. Most of those were relaxed by a learned potential and then loosely by DFT, which in a few left the potential's cell as it was.", "In our tests the cohesive energies of 22 transition metals missed by 0.4 eV per atom on average, and a compound carries its elements' errors in proportion.", "The states at the Fermi level are averaged over about 0.1 eV.", "A label such as La1 counts that element's sites, in the structure's order.", "Our list of phases has no other structure of this formula, so none was compared."], "values": {"formation_energy_eV_per_atom": -0.419, "energy_above_hull_meV_per_atom": 52, "cohesive_energy_eV_per_atom": 5.12, "band_gap_eV": 0.0, "states_at_fermi_level_per_eV_per_atom": 0.85, "unenhanced_sommerfeld_coefficient_mJ_per_K2_per_mol_of_atoms": 2.0, "density_g_per_cm3": 6.69, "volume_Å3_per_atom": 26.57, "magnetic_order": "none", "dimensions_of_bonding": 3, "is_polar": false, "nearest_neighbours_Å": {"La–C": 2.56, "Pd–Pd": 3.02}, "neighbours": {"La1": "1 C at 2.56 Å, 4 Pd at 3.12 Å and 7 La (2 at 3.68, 2 at 3.80 and 3 at 3.86 Å)", "La2": "2 C at 2.69 Å (91° apart), 3 Pd (2 at 3.10 and 1 at 3.17 Å) and 10 La at 3.67 to 4.08 Å", "La3": "3 C (1 at 2.56 and 2 at 2.66 Å) and 9 La at 3.65 to 3.86 Å", "Pd": "1 Pd at 3.02 Å and 7 La (2 at 3.10, 4 at 3.12 and 1 at 3.17 Å)", "C": "6 La (2 at 2.56, 2 at 2.66 and 2 at 2.69 Å) [CLa₆ octahedron, angles 88 to 94°]"}, "lowest_mixture_of_other_formulas": [{"formula": "La2C", "space_group": "R-3m", "share_of_atoms": 0.6, "formation_energy_eV_per_atom": -0.223, "structure_is_by_analogy": true}, {"formula": "LaPd", "space_group": "Cmcm", "share_of_atoms": 0.4, "formation_energy_eV_per_atom": -0.844, "structure_is_from": "the Materials Project"}], "energy_above_that_mixture_meV_per_atom": 52}, "structure": {"cell": {"a": 14.433, "b": 3.86, "c": 9.555, "beta": 93.46}, "sites": [["La", "4i", 0.0482, 0, 0.1929], ["La", "4i", 0.2351, 0, 0.8179], ["La", "4i", 0.3563, 0, 0.4869], ["Pd", "4i", 0.4022, 0, 0.0485], ["C", "4i", 0.1996, 0, 0.3466]], "relaxed_in": "r²SCAN", "before_relaxation": {"source": "a calculated one from the Alexandria database", "space_group": "C2/m", "cell": {"a": 14.583, "b": 3.844, "c": 9.469, "beta": 92.84}, "sites": [["La", "4i", 0.0471, 0, 0.1969], ["La", "4i", 0.2392, 0, 0.8183], ["La", "4i", 0.3552, 0, 0.4831], ["Pd", "4i", 0.4028, 0, 0.0511], ["C", "4i", 0.1981, 0, 0.3473]]}}, "notes_on_the_results": {"notes": ["Through its 1 C, La1 shares corners with 5 La (La–C–La 89 to 177°). Through its 2 C, La2 shares an edge with 1 La, and corners with 8 La (La–C–La 89 to 177°). Through its 3 C, La3 shares edges with 3 La, and corners with 9 La (La–C–La 89 to 177°). That count leaves out Pd.", "The formation energy is relative to double hcp La, fcc Pd (ferromagnetic in r²SCAN, unlike the real metal; the moments lower that metal by about 10 meV per Pd atom) and graphite.", "No lower state came from starting with parallel or opposed spins."]}, "run_times": {"relaxation_and_ground_state": ["The learned potential PET-MAD, first guess at the structure, which DFT may not use (10 atoms): 14 s on 4 vCPUs (AMD EPYC).", "r²SCAN single point, 2 runs (10 atoms): 15 s (120 k-points, light settings) and 50 s (40 k-points, spin-polarised) on 4 vCPUs.", "r²SCAN single point, 19 runs (10 atoms): from 9 s to 68 s (both of those: 120 k-points, spin-polarised, light settings) on 16 vCPUs, summing to 7.4 min.", "r²SCAN relaxation (10 atoms, 144 k-points, 6 steps): 12 s on 16 vCPUs (AMD EPYC).", "r²SCAN single point with band energies (10 atoms, 160 k-points, bands at 239 k-points): 17 s on 16 vCPUs (AMD EPYC).", "Together these used 2.2 vCPU-hours."]}}